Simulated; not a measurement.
{"formula": "Fe2(SeO4)3", "space_group": "P2_1/c", "property": "surface energy and band edges", "of": {"face": "(1 0 -1)", "termination": "3 O, with O at 0.11 Å, Se at 0.93 Å and O at 1.37 Å beneath it as cut"}, "method": {"name": "r²SCAN+U (U = 2.5 eV on Fe) on a slab, with HSE06 for the band edges that are marked so", "program": "dft", "known_error": "Magnets with a gap are untested, and on ten faces of other crystals ionisation energies were on average 0.8 eV too low in r²SCAN and 0.4 eV off in HSE06, and up to 1.7 and 1.1 too low. No slab in those tests had a U."}, "notes": ["The slab was started in the crystal's magnetic order, and no other was tried at the face.", "The band edges are the crystal's own, and leave out the face's states in the gap.", "The moments are sizes, for each element's outermost atoms, however deep those lie. Each is within a sphere whose radius is about 0.4 of its atom's shortest bond, so a change in that bond at the face changes the value by that alone.", "The cut isn't flat, but goes round some atoms.", "The cut breaks 7.4 Fe–O (1.97 to 2.07 Å) bonds per nm², for the two new faces together.", "With a U, the d or f electrons at a face may have several states, and no other was sought.", "The slab is bare and stoichiometric. A learned potential (PET-OMat) chose its cut and starting positions, from which r²SCAN+U relaxed it, with its middle held. A reconstruction may have been missed.", "The remaining notes are on the crystal's structure and ground state.", "In our tests on oxides, the gap in r²SCAN with a U missed measured ones by 0.5 eV on average, and was about as often too wide as too narrow.", "r²SCAN+U can choose the wrong magnetic order, or give one to a crystal that really has none."], "structure": {"cell": {"a": 8.577, "b": 8.939, "c": 14.604, "beta": 124.66}, "sites": [["Fe", "4e", 0.1308, 0.0322, 0.3828], ["Fe", "4e", 0.3675, 0.0322, 0.1155], ["Se", "4e", 0.0323, 0.6186, 0.6434], ["Se", "4e", 0.2554, 0.1242, 0.6522], ["Se", "4e", 0.4561, 0.7471, 0.9933], ["O", "4e", 0.0367, 0.7143, 0.1907], ["O", "4e", 0.1143, 0.0795, 0.6897], ["O", "4e", 0.1178, 0.0034, 0.2443], ["O", "4e", 0.1467, 0.0962, 0.5183], ["O", "4e", 0.1644, 0.6113, 0.5946], ["O", "4e", 0.1901, 0.0762, 0.9536], ["O", "4e", 0.2499, 0.6701, 0.9459], ["O", "4e", 0.2969, 0.1957, 0.1769], ["O", "4e", 0.3771, 0.1227, 0.4352], ["O", "4e", 0.45, 0.023, 0.7211], ["O", "4e", 0.4574, 0.6878, 0.3882], ["O", "4e", 0.4947, 0.6217, 0.5827]], "relaxed_in": "r²SCAN+U (U = 2.5 eV on Fe)", "starting_structure": "a calculated one from the Materials Project", "slab": {"atoms": 204, "thickness_A": 25.7, "surface_cell": {"a": 8.94, "b": 12.02, "gamma": 90.0}}}, "values": {"surface_energy_J_per_m2": 0.56, "ionisation_energy_eV": 10.09, "electron_affinity_eV": 7.37, "ionisation_energy_hse06_eV": 11.08, "electron_affinity_hse06_eV": 7.23, "gap_at_face_eV": 1.21, "filled_surface_states_above_valence_top_eV": 1.51, "tensile_surface_stress_averaged_over_directions_N_per_m": 0.4, "outer_atoms_move_out_from_slab_middle_A": {"O": {"least": -0.55, "greatest": 0.01}}, "moment_within_spheres_of_topmost_atoms_μB": {"Fe": 3.88}, "their_moment_within_spheres_in_the_crystal_μB": {"Fe": 4.03}}, "ground_state": {"method": "r²SCAN+U", "program": "dft", "energy_above_hull_meV_per_atom": 0, "magnetic_order": "ferrimagnetic"}, "notes_on_the_results": {"notes": ["The remaining notes are on the crystal's structure and ground state.", "Its opposed Fe moments are equal, as in an antiferromagnet, and it counts as ferrimagnetic only because no symmetry relates their sites."]}, "run_times": {"this_property": ["The learned potential PET-OMat, first guess at the structure, which DFT may not use (68 atoms): 15 s on 4 vCPUs (AMD EPYC).", "The learned potential PET-OMat, screening and relaxations of candidate slabs, 6 runs: from 11 s (at most 96 atoms) to 22 min (at most 200 atoms, 8 faces) on 16 vCPUs (AMD EPYC), summing to 38 min.", "r²SCAN+U relaxation in a fixed cell, 6 runs (spin-polarised, cell with vacuum): from 47 s (68 atoms, 4 k-points, 5 steps) to 18 min (204 atoms, 6 k-points, 11 steps) on 16 vCPUs, summing to 51 min.", "r²SCAN+U single point, 12 runs (spin-polarised): from 20 s (68 atoms, 18 k-points) to 18 min (204 atoms, 12 k-points, cell with vacuum) on 16 vCPUs, summing to 36 min.", "r²SCAN+U single point with band energies, 4 runs (spin-polarised): from 25 s (68 atoms, 8 k-points, bands at 1 k-point) to 34 min (204 atoms, 12 k-points, bands at 17 k-points, cell with vacuum) on 16 vCPUs, summing to 49 min.", "HSE06 single point with band energies (68 atoms, 4 k-points, bands at 3 k-points, spin-polarised): 2.0 min on 32 vCPUs (Intel Xeon).", "HSE06 single point, 3 runs (spin-polarised, cell with vacuum): from 4.1 min (68 atoms, 4 k-points) to 19 min (136 atoms, 2 k-points) on 16 vCPUs, summing to 37 min.", "Together these used 58 vCPU-hours.", "These runs were for 3 cuts of its faces together."]}}